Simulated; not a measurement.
{"series": "A radical takes an atom from the surface (the surface: diamond(100)-(2×1), with one H on each dimer atom; the site: 1; the bond: to H; the atom's end groups: H; the atom's bonds to the solid: 3)", "what_changes": "the etchant", "about": "These values are gathered from the members' own records, and the series may have further members that aren't given here. A pair of members is compared in the methods that have both. The methods disagree on it if two put it in opposite orders, each by more than any stated margin, and it's otherwise too close to tell if one is within that margin. Signs are counted likewise. A percentage is null where the mean size is within the margin. Agreement between methods doesn't show that they're right.", "quantities": [{"quantity": "the largest rise on the whole way from the reactants to the products, any desorption included, in eV", "methods_and_checks": [{"for": ["Br", "Cl", "I", "O", "OH"], "about": "Plane-wave PAW DFT on slabs in the DFT code, with no zero-point terms. A learned potential proposed the structures, r²SCAN+rVV10 converged them, and any other method is a single point on those. For five abstractions of H from silanes and germane by H or Br atoms in the gas, whose measured activation energies are 0.03 to 0.22 eV, r²SCAN+rVV10 and HSE06-D3(BJ) gave no barrier, and CCSD(T) on r²SCAN+rVV10's paths was 67% too low, so all missed our mark. RPBE has no dispersion term, so can put a state that dispersion binds, as it does a large adsorbed molecule, far too high. The methods' agreement is therefore also counted without it. A value “on a cluster” is a hybrid's on the slab, corrected to the named method on a cluster that is cut from it, and so isn't independent of that hybrid's."}, {"for": ["F"], "about": "Plane-wave PAW DFT on slabs in the DFT code, with no zero-point terms. A learned potential proposed the structures, r²SCAN+rVV10 converged them, and any other method is a single point on those. For five abstractions of H from silanes and germane by H or Br atoms in the gas, whose measured activation energies are 0.03 to 0.22 eV, r²SCAN+rVV10 and HSE06-D3(BJ) gave no barrier, and CCSD(T) on r²SCAN+rVV10's paths was 67% too low, so all missed our mark. RPBE has no dispersion term, so can put a state that dispersion binds, as it does a large adsorbed molecule, far too high. The methods' agreement is therefore also counted without it."}], "members": [{"member": "Br", "note": "No saddle was found. Its own record lists a doubt. It rests on a state in which the gas has taken part of an electron from the slab with no covalent bond, which semilocal DFT probably puts too low.", "r²SCAN+rVV10": 1.32, "CCSD(T) on a cluster": 1.23, "HSE06-D3(BJ)": 1.23, "rev-vdW-DF2": 1.46, "RPBE": 1.08, "ωB97M-V on a cluster": 1.32}, {"member": "Cl", "note": "No saddle was found. Its own record lists a doubt. It rests on a state in which the gas has taken part of an electron from the slab with no covalent bond, which semilocal DFT probably puts too low.", "r²SCAN+rVV10": 0.91, "CCSD(T) on a cluster": 0.67, "HSE06-D3(BJ)": 0.74, "rev-vdW-DF2": 1.07, "RPBE": 0.7, "ωB97M-V on a cluster": 0.7}, {"member": "F", "note": "No path was found."}, {"member": "I", "note": "No saddle was found. Its own record lists a doubt. It rests on a state in which the gas has taken part of an electron from the slab with no covalent bond, which semilocal DFT probably puts too low.", "r²SCAN+rVV10": 1.73, "CCSD(T) on a cluster": 1.76, "HSE06-D3(BJ)": 1.72, "rev-vdW-DF2": 1.81, "RPBE": 1.42, "ωB97M-V on a cluster": 1.85}, {"member": "O", "note": "Other bonds changed too, so its value isn't this step's."}, {"member": "OH", "note": "A path with no barrier was found. The rise from the adsorbed complex is unknown."}], "agreement": {"margin": 0.03, "all methods but CCSD(T) on a cluster and RPBE and ωB97M-V on a cluster": {"on_each_member's_sign": {"agree": 3, "disagree": 0}, "on_each_pair's_order": {"agree": 3, "disagree": 0}}, "all methods": {"on_each_member's_sign": {"agree": 3, "disagree": 0}, "on_each_pair's_order": {"agree": 3, "disagree": 0}}, "HSE06-D3(BJ) against r²SCAN+rVV10": {"on_each_member's_sign": {"agree": 3, "disagree": 0}, "on_each_pair's_order": {"agree": 3, "disagree": 0}, "mean_difference": -0.09, "mean_absolute_difference_as_percent_of_the_mean_size": 6.8, "mean_absolute_difference_in_changes_between_members_as_percent_of_their_mean_size": 19.5}, "rev-vdW-DF2 against r²SCAN+rVV10": {"on_each_member's_sign": {"agree": 3, "disagree": 0}, "on_each_pair's_order": {"agree": 3, "disagree": 0}, "mean_difference": 0.127, "mean_absolute_difference_as_percent_of_the_mean_size": 9.6, "mean_absolute_difference_in_changes_between_members_as_percent_of_their_mean_size": 9.8}, "CCSD(T) on a cluster against r²SCAN+rVV10": {"on_each_member's_sign": {"agree": 3, "disagree": 0}, "on_each_pair's_order": {"agree": 3, "disagree": 0}, "mean_difference": -0.1, "mean_absolute_difference_as_percent_of_the_mean_size": 9.1, "mean_absolute_difference_in_changes_between_members_as_percent_of_their_mean_size": 32.9}, "RPBE against r²SCAN+rVV10": {"on_each_member's_sign": {"agree": 3, "disagree": 0}, "on_each_pair's_order": {"agree": 3, "disagree": 0}, "mean_difference": -0.253, "mean_absolute_difference_as_percent_of_the_mean_size": 19.2, "mean_absolute_difference_in_changes_between_members_as_percent_of_their_mean_size": 12.2}, "ωB97M-V on a cluster against r²SCAN+rVV10": {"on_each_member's_sign": {"agree": 3, "disagree": 0}, "on_each_pair's_order": {"agree": 3, "disagree": 0}, "mean_difference": -0.03, "mean_absolute_difference_as_percent_of_the_mean_size": 8.3, "mean_absolute_difference_in_changes_between_members_as_percent_of_their_mean_size": 40.2}}}, {"quantity": "the adsorption energy, in eV", "methods_and_checks": ["Plane-wave PAW DFT on slabs in the DFT code, with no zero-point terms. A learned potential proposed the structures, r²SCAN+rVV10 converged them, and any other method is a single point on those. For five abstractions of H from silanes and germane by H or Br atoms in the gas, whose measured activation energies are 0.03 to 0.22 eV, r²SCAN+rVV10 and HSE06-D3(BJ) gave no barrier, and CCSD(T) on r²SCAN+rVV10's paths was 67% too low, so all missed our mark. RPBE has no dispersion term, so can put a state that dispersion binds, as it does a large adsorbed molecule, far too high. The methods' agreement is therefore also counted without it. A value “on a cluster” is a hybrid's on the slab, corrected to the named method on a cluster that is cut from it, and so isn't independent of that hybrid's."], "members": [{"member": "Br", "note": "Its own record lists a doubt. It rests on a state in which the gas has taken part of an electron from the slab with no covalent bond, which semilocal DFT probably puts too low.", "r²SCAN+rVV10": -0.77, "CCSD(T) on a cluster": -0.41, "HSE06-D3(BJ)": -0.54, "rev-vdW-DF2": -0.83, "RPBE": -0.52, "ωB97M-V on a cluster": -0.43}, {"member": "Cl", "note": "Its own record lists a doubt. It rests on a state in which the gas has taken part of an electron from the slab with no covalent bond, which semilocal DFT probably puts too low.", "r²SCAN+rVV10": -0.93, "CCSD(T) on a cluster": -0.42, "HSE06-D3(BJ)": -0.65, "rev-vdW-DF2": -1.04, "RPBE": -0.75, "ωB97M-V on a cluster": -0.51}, {"member": "I", "note": "Its own record lists a doubt. It rests on a state in which the gas has taken part of an electron from the slab with no covalent bond, which semilocal DFT probably puts too low.", "r²SCAN+rVV10": -0.58, "CCSD(T) on a cluster": -0.36, "HSE06-D3(BJ)": -0.46, "rev-vdW-DF2": -0.62, "RPBE": -0.3, "ωB97M-V on a cluster": -0.38}, {"member": "OH", "note": "Its own record lists a doubt.", "r²SCAN+rVV10": -0.33, "CCSD(T) on a cluster": -0.12, "HSE06-D3(BJ)": -0.15, "rev-vdW-DF2": -0.56, "RPBE": -0.31, "ωB97M-V on a cluster": -0.13}], "agreement": {"margin": 0.03, "all methods but CCSD(T) on a cluster and RPBE and ωB97M-V on a cluster": {"on_each_member's_sign": {"agree": 4, "disagree": 0}, "on_each_pair's_order": {"agree": 6, "disagree": 0}}, "all methods": {"on_each_member's_sign": {"agree": 4, "disagree": 0}, "on_each_pair's_order": {"agree": 4, "disagree": 0, "too_close_to_tell": 2}}, "HSE06-D3(BJ) against r²SCAN+rVV10": {"on_each_member's_sign": {"agree": 4, "disagree": 0}, "on_each_pair's_order": {"agree": 6, "disagree": 0}, "mean_difference": 0.202, "mean_absolute_difference_as_percent_of_the_mean_size": 31.0, "mean_absolute_difference_in_changes_between_members_as_percent_of_their_mean_size": 26.6}, "rev-vdW-DF2 against r²SCAN+rVV10": {"on_each_member's_sign": {"agree": 4, "disagree": 0}, "on_each_pair's_order": {"agree": 6, "disagree": 0}, "mean_difference": -0.11, "mean_absolute_difference_as_percent_of_the_mean_size": 16.9, "mean_absolute_difference_in_changes_between_members_as_percent_of_their_mean_size": 31.2}, "CCSD(T) on a cluster against r²SCAN+rVV10": {"on_each_member's_sign": {"agree": 4, "disagree": 0}, "on_each_pair's_order": {"agree": 5, "disagree": 0, "too_close_to_tell": 1}, "mean_difference": 0.325, "mean_absolute_difference_as_percent_of_the_mean_size": 49.8, "mean_absolute_difference_in_changes_between_members_as_percent_of_their_mean_size": 52.3}, "RPBE against r²SCAN+rVV10": {"on_each_member's_sign": {"agree": 4, "disagree": 0}, "on_each_pair's_order": {"agree": 5, "disagree": 0, "too_close_to_tell": 1}, "mean_difference": 0.182, "mean_absolute_difference_as_percent_of_the_mean_size": 28.0, "mean_absolute_difference_in_changes_between_members_as_percent_of_their_mean_size": 42.7}, "ωB97M-V on a cluster against r²SCAN+rVV10": {"on_each_member's_sign": {"agree": 4, "disagree": 0}, "on_each_pair's_order": {"agree": 6, "disagree": 0}, "mean_difference": 0.29, "mean_absolute_difference_as_percent_of_the_mean_size": 44.4, "mean_absolute_difference_in_changes_between_members_as_percent_of_their_mean_size": 40.2}}}, {"quantity": "the reaction energy, in eV", "methods_and_checks": [{"for": ["Br", "Cl", "I", "O", "OH"], "about": "Plane-wave PAW DFT on slabs in the DFT code, with no zero-point terms. A learned potential proposed the structures, r²SCAN+rVV10 converged them, and any other method is a single point on those. For five abstractions of H from silanes and germane by H or Br atoms in the gas, whose measured activation energies are 0.03 to 0.22 eV, r²SCAN+rVV10 and HSE06-D3(BJ) gave no barrier, and CCSD(T) on r²SCAN+rVV10's paths was 67% too low, so all missed our mark. RPBE has no dispersion term, so can put a state that dispersion binds, as it does a large adsorbed molecule, far too high. The methods' agreement is therefore also counted without it. A value “on a cluster” is a hybrid's on the slab, corrected to the named method on a cluster that is cut from it, and so isn't independent of that hybrid's."}, {"for": ["F"], "about": "Plane-wave PAW DFT on slabs in the DFT code, with no zero-point terms. A learned potential proposed the structures, r²SCAN+rVV10 converged them, and any other method is a single point on those. For five abstractions of H from silanes and germane by H or Br atoms in the gas, whose measured activation energies are 0.03 to 0.22 eV, r²SCAN+rVV10 and HSE06-D3(BJ) gave no barrier, and CCSD(T) on r²SCAN+rVV10's paths was 67% too low, so all missed our mark. RPBE has no dispersion term, so can put a state that dispersion binds, as it does a large adsorbed molecule, far too high. The methods' agreement is therefore also counted without it."}], "members": [{"member": "Br", "note": "Its own record lists a doubt.", "r²SCAN+rVV10": 0.55, "CCSD(T) on a cluster": 0.83, "HSE06-D3(BJ)": 0.69, "rev-vdW-DF2": 0.63, "RPBE": 0.56, "ωB97M-V on a cluster": 0.88}, {"member": "Cl", "note": "Its own record lists a doubt.", "r²SCAN+rVV10": -0.03, "CCSD(T) on a cluster": 0.25, "HSE06-D3(BJ)": 0.09, "rev-vdW-DF2": 0.04, "RPBE": -0.05, "ωB97M-V on a cluster": 0.19}, {"member": "F", "note": "Its own record lists a doubt.", "r²SCAN+rVV10": -1.43, "HSE06-D3(BJ)": -1.3, "rev-vdW-DF2": -1.57, "RPBE": -1.53, "ωB97M-V": -1.22}, {"member": "I", "note": "Its own record lists a doubt.", "r²SCAN+rVV10": 1.15, "CCSD(T) on a cluster": 1.4, "HSE06-D3(BJ)": 1.26, "rev-vdW-DF2": 1.19, "RPBE": 1.12, "ωB97M-V on a cluster": 1.47}, {"member": "O", "note": "Its own record lists a doubt.", "r²SCAN+rVV10": -0.14, "HSE06-D3(BJ)": 0.05, "rev-vdW-DF2": -0.1, "RPBE": -0.18, "ωB97M-V": 0.18}, {"member": "OH", "note": "Its own record lists a doubt.", "r²SCAN+rVV10": -0.69, "CCSD(T) on a cluster": -0.58, "HSE06-D3(BJ)": -0.63, "rev-vdW-DF2": -0.78, "RPBE": -0.78, "ωB97M-V on a cluster": -0.55}], "agreement": {"margin": 0.03, "all methods but CCSD(T) on a cluster and RPBE and ωB97M-V on a cluster": {"on_each_member's_sign": {"agree": 4, "disagree": 1, "too_close_to_tell": 1}, "on_each_pair's_order": {"agree": 15, "disagree": 0}}, "all methods": {"on_each_member's_sign": {"agree": 4, "disagree": 2}, "on_each_pair's_order": {"agree": 15, "disagree": 0}}, "HSE06-D3(BJ) against r²SCAN+rVV10": {"on_each_member's_sign": {"agree": 4, "disagree": 1, "too_close_to_tell": 1}, "on_each_pair's_order": {"agree": 15, "disagree": 0}, "mean_difference": 0.125, "mean_absolute_difference_as_percent_of_the_mean_size": 18.8, "mean_absolute_difference_in_changes_between_members_as_percent_of_their_mean_size": 4.5}, "rev-vdW-DF2 against r²SCAN+rVV10": {"on_each_member's_sign": {"agree": 5, "disagree": 0, "too_close_to_tell": 1}, "on_each_pair's_order": {"agree": 15, "disagree": 0}, "mean_difference": 0.0, "mean_absolute_difference_as_percent_of_the_mean_size": 11.5, "mean_absolute_difference_in_changes_between_members_as_percent_of_their_mean_size": 9.4}, "ωB97M-V against r²SCAN+rVV10": {"on_each_member's_sign": {"agree": 1, "disagree": 1}, "on_each_pair's_order": {"agree": 1, "disagree": 0}, "mean_difference": 0.265, "mean_absolute_difference_as_percent_of_the_mean_size": 33.8, "mean_absolute_difference_in_changes_between_members_as_percent_of_their_mean_size": 8.5}, "RPBE against r²SCAN+rVV10": {"on_each_member's_sign": {"agree": 5, "disagree": 0, "too_close_to_tell": 1}, "on_each_pair's_order": {"agree": 15, "disagree": 0}, "mean_difference": -0.045, "mean_absolute_difference_as_percent_of_the_mean_size": 7.3, "mean_absolute_difference_in_changes_between_members_as_percent_of_their_mean_size": 4.6}, "CCSD(T) on a cluster against r²SCAN+rVV10": {"on_each_member's_sign": {"agree": 3, "disagree": 0, "too_close_to_tell": 1}, "on_each_pair's_order": {"agree": 6, "disagree": 0}, "mean_difference": 0.23, "mean_absolute_difference_as_percent_of_the_mean_size": 38.0, "mean_absolute_difference_in_changes_between_members_as_percent_of_their_mean_size": 8.9}, "ωB97M-V on a cluster against r²SCAN+rVV10": {"on_each_member's_sign": {"agree": 3, "disagree": 0, "too_close_to_tell": 1}, "on_each_pair's_order": {"agree": 6, "disagree": 0}, "mean_difference": 0.253, "mean_absolute_difference_as_percent_of_the_mean_size": 41.7, "mean_absolute_difference_in_changes_between_members_as_percent_of_their_mean_size": 11.0}}}]}